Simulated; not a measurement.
{"formula": "Sr3CeS7", "space_group": "Imm2", "property": "electric field gradients and quadrupole couplings", "method": {"name": "r²SCAN+rVV10", "program": "dft", "known_error": "In our tests on 74 crystals, 83 quadrupole couplings of various elements lay typically 10% from the measured ones, and within 25% four times in five, though small ones can be far off."}, "notes": ["The gradients are for atoms at rest. Vzz is the tensor's principal value of largest size. A coupling is the size of eQVzz/h, for the isotope's tabulated quadrupole moment Q (Stone, IAEA, INDC(NDS)-0833, 2021). A site's number counts its element's sites in the structure's order.", "Spin–orbit coupling is left out, which can move the gradients at and beside Ce. In our tests it moved some heavy elements' by next to nothing, and Bi's in Bi₂Se₃ by over half.", "The remaining notes are on the crystal's structure and ground state.", "r²SCAN leaves the 4f electron of trivalent Ce at the Fermi level, which can make an insulator a metal. A partly filled 4f shell has several states in r²SCAN, and a calculation can end in one that is up to 0.1 eV per atom above the lowest.", "The gap in r²SCAN+rVV10 is typically 20 to 30% too narrow, by our tests."], "caution": "The crystal's structure or ground state is in some doubt; see the notes after the results.", "values": {"sites": {"Sr1": {"Vzz_1e21_V_per_m2": 1.19, "asymmetry": 0.68, "isotope": "87Sr", "quadrupole_coupling_size_MHz": 8.81, "highest_NQR_line_MHz": 1.41}, "Sr2": {"Vzz_1e21_V_per_m2": 2.64, "asymmetry": 0.43, "isotope": "87Sr", "quadrupole_coupling_size_MHz": 19.5, "highest_NQR_line_MHz": 3.19}, "Ce": {"Vzz_1e21_V_per_m2": -5.97, "asymmetry": 0.75}, "S1": {"Vzz_1e21_V_per_m2": -0.32, "asymmetry": 0.14, "Vzz_axis": "along c (towards a neighbouring Sr)", "isotope": "33S", "quadrupole_coupling_size_MHz": 0.533, "highest_NQR_line_MHz": 0.267}, "S2": {"Vzz_1e21_V_per_m2": 25.9, "asymmetry": 0.15, "Vzz_axis": "towards a neighbouring S", "isotope": "33S", "quadrupole_coupling_size_MHz": 43.5, "highest_NQR_line_MHz": 21.8}, "S3": {"Vzz_1e21_V_per_m2": -1.0, "asymmetry": 0.56, "Vzz_axis": "at 61° to its shortest bond (to Ce)", "isotope": "33S", "quadrupole_coupling_size_MHz": 1.68, "highest_NQR_line_MHz": 0.885}, "S4": {"Vzz_1e21_V_per_m2": 25.1, "asymmetry": 0.14, "Vzz_axis": "along b (towards a neighbouring S)", "isotope": "33S", "quadrupole_coupling_size_MHz": 42.1, "highest_NQR_line_MHz": 21.1}}}, "structure": {"cell": {"a": 5.426, "b": 11.505, "c": 8.799}, "sites": [["Sr", "2a", 0, 0, 0], ["Sr", "4d", 0, 0.261, 0.2952], ["Ce", "2b", 0, 0.5, 0.9084], ["S", "2a", 0, 0, 0.3452], ["S", "4c", 0.3076, 0, 0.709], ["S", "4d", 0, 0.2638, 0.9494], ["S", "4d", 0, 0.4095, 0.6042]], "relaxed_in": "r²SCAN+rVV10", "starting_structure": "a calculated one, made by putting other elements into a structure from the Materials Project or the Crystallography Open Database and relaxing it with the learned potential PET-OMat"}, "ground_state": {"method": "r²SCAN+rVV10", "program": "dft", "energy_above_hull_meV_per_atom": 3, "magnetic_order": "none"}, "notes_on_the_results": {"notes": ["By Löwdin's projections, S2's p orbital along the axis of Vzz holds 1.04 electrons, and the two across it 1.67 each on average; S3's p orbital along the axis of Vzz holds 1.61 electrons, and the two across it 1.58 each on average; S4's p orbital along the axis of Vzz holds 1.05 electrons, and the two across it 1.66 each on average. These counts move charge from anions to cations, so they compare only between sites with like neighbours, and to about 0.03 electron. In our tests such counts followed large changes of a gradient, but not always those of about 10%.", "The remaining notes are on the crystal's structure and ground state.", "Its Ce comes out tetravalent, with no moment, which is doubtful in a compound without N, O, F or Cl: in our tests Ce was trivalent in all 30 such compounds that had a gap and a measured structure, though most of their formulas ask for that. So the real crystal, if it exists, may have moments on Ce, and then a narrower gap or none, whatever the method's usual error."]}, "run_times": {"this_property": ["r²SCAN+rVV10 single point with electric field gradients (11 atoms, 192 k-points): 40 s on 4 vCPUs (AMD EPYC).", "r²SCAN+rVV10 single point (11 atoms, 192 k-points): 77 s on 4 vCPUs (Intel Xeon).", "Together these used 7.8 vCPU-minutes."]}}